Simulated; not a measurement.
{"material": "amorphous SiO₂/largely crystalline HfO₂ with an oxide layer of Th, at 10.9×10¹⁴ cations/cm²", "family": "thinner and thicker dipole layers between amorphous silica and largely crystalline hafnia", "design": {"dopant": "Th", "codopant": null, "share": 50, "cations": 12}, "added_cations_1e14_per_cm2": {"Th": 10.88}, "method": "Learned potentials made this structure. NEP89 quenched the two films, and PET-MAD relaxed them, and then, with every mass set to 25 u, melted the middle of the stack at 5000 K, held it at 3200 K for 4.5 ps, cooled it to 1400 K in 9 ps and then to 100 K, and relaxed it. r²SCAN at 500 eV (PAW, Γ point, dipole correction) then relaxed it for up to 12 steps, towards 0.12 eV/Å. Atoms tagged 0 stayed where the potentials put them, and those tagged 2 moved as one body. The undoped stacks' and crystalline oxides' values were calculated beforehand in the DFT code, with the same PAW files. A threshold shift is the vacuum step of a blank, which is the same stack with a layer of HfO₂, less this stack's. The blank's layer has as many cations as this one. What HSE06 adds to the blank is taken from a blank with eight. No cell was tested for whether bonds still join the silica to the hafnia.", "check_against_measurements": "At this dose the method failed its check. With La, Al and Y, mean shifts from the blank were 0.37 V off, where predicting no shift gives 0.29, though the three came out in the measured order. From the stack with no layer, which wasn't the check's zero, they were 0.20 V off. The measured values were interpolated or scaled from other doses, and the other elements and quantities are unchecked at this one. No measured shift was compared for Th.", "limits": "There is no silicon channel, gate metal or fixed charge, and the layer was put at the interface by hand. The potentials have no explicit long-range electrostatics. PET-MAD's energies favour large dipoles more than r²SCAN's do, so it probably exaggerates differences between layers. The slab's free faces can set its gap. The melt's height is fixed by an assumed volume for each oxide, which the added thickness mostly repeats.", "note": "This is one small glass. Its step scatters from glass to glass by 0.6 to 1.2 V, depending on the layer, so only the mean of many is a prediction. A state's shares are as the DFT code divides it among the atoms, and another division would give other shares.", "zero_of_the_shifts": "The blank only adds HfO₂ to HfO₂, which should shift nothing, yet its vacuum step lies 0.41 ± 0.05 V from that of the stack with no layer, for an unknown cause. So the zero of these shifts is unsure by about that much, and those from the blank were mostly more negative than the measured ones.", "threshold_shift_of_all_cells_V": {"mean": -0.515, "standard_error": 0.069, "cells": 127, "mean_from_the_stack_with_no_layer": -0.105}, "r2SCAN": {"vacuum_step_hafnia_less_silica_eV": -1.461, "slab_gap_eV": 4.034, "highest_filled_state_shares": {"Si": 0.01, "O": 0.93, "Hf": 0.01, "Th": 0.06}, "lowest_empty_state_shares": {"Si": 0.0, "O": 0.4, "Hf": 0.6, "Th": 0.0}, "threshold_shift_V": -1.1, "largest_force_left_eV_per_angstrom": 0.217, "dopants": {"Th": {"effective_coordination_number": 5.89, "oxygen_bond_angstrom": 2.359, "share_of_its_oxygens_on_Si": 0.52, "share_of_its_oxygens_on_Hf": 0.42}}, "Si_O_Si_bridges": 36, "oxygens_on_one_Si": 24, "O_O_bonds": 0}, "structure_from_the_learned_potentials": {"cell_angstrom": [10.5, 10.5, 31.0], "elements": "Si O O O O O Si Si Si O O Si O O O O Si O Si O O Si Si O O O Si O O Si O O Si Si O Si O Si O O Si Si Si O O O O O Si O O O O O O O O O Si O O O Si O Si O Si O O O Si O Hf Hf Hf O O O O O O O O O O O O Hf Hf Hf O O Hf Hf Hf O Hf Hf O Hf Hf O O O O O Hf O O O Hf Hf O Hf O O O Hf O Hf O O O O O O O O Hf O O O O O O Hf Hf Hf O Hf O O O O Th O Th O Th Th Th O O Th O O Th O O O O O O O O O O Th O O Th O O O Th Th O O O Th", "tags": "111000101110100101011000000101000111100011001001010100101011011010010101222211222112211111121122212121211122111121112212211112222212212122211122111111111111111111111111111111111111", "positions_angstrom": [[8.667, 4.814, 11.156], [9.114, 5.203, 9.656], [4.568, 0.827, 9.939], [1.648, 9.165, 5.446], [3.771, 7.743, 5.068], [7.476, 1.032, 5.709], [7.614, 4.554, 16.198], [8.667, 5.42, 8.122], [7.102, 2.155, 11.399], [3.492, 3.186, 14.725], [8.389, 3.166, 11.158], [5.131, 8.196, 5.855], [9.479, 0.798, 12.332], [7.151, 5.95, 8.002], [3.136, 3.356, 7.011], [0.954, 9.644, 12.038], [9.757, 3.975, 6.099], [9.819, 4.91, 12.314], [4.71, 3.02, 6.983], [7.744, 6.101, 16.634], [1.735, 4.256, 9.243], [0.182, 9.459, 6.062], [2.316, 7.725, 5.764], [6.136, 0.165, 7.731], [9.752, 8.157, 5.724], [8.655, 4.036, 7.288], [6.038, 0.501, 6.171], [3.664, 9.307, 11.679], [9.465, 2.635, 5.294], [1.908, 3.855, 10.824], [4.958, 1.707, 6.045], [1.26, 6.576, 5.345], [10.224, 6.617, 5.909], [4.675, 8.369, 10.84], [5.763, 3.013, 11.041], [4.663, 2.459, 10.026], [5.512, 7.639, 12.003], [5.891, 5.716, 7.013], [1.317, 1.88, 8.312], [0.708, 3.971, 6.816], [10.28, 8.651, 15.242], [1.98, 2.733, 14.936], [0.189, 0.71, 8.471], [9.818, 6.382, 7.481], [7.505, 9.313, 17.089], [0.458, 9.828, 7.637], [9.933, 0.17, 5.346], [5.84, 9.124, 9.937], [9.016, 1.282, 6.062], [7.114, 1.95, 12.996], [6.062, 6.858, 5.839], [10.479, 0.331, 9.995], [9.345, 1.273, 7.683], [4.539, 5.926, 7.904], [3.747, 7.562, 9.763], [2.402, 7.455, 7.374], [2.13, 5.154, 11.7], [9.585, 5.311, 5.171], [10.029, 10.088, 11.403], [7.455, 5.711, 11.645], [4.741, 8.423, 7.425], [10.006, 7.702, 13.923], [8.371, 0.098, 16.457], [5.104, 2.772, 8.527], [5.977, 0.118, 9.371], [5.697, 9.625, 5.348], [1.774, 3.389, 7.882], [3.25, 2.848, 10.688], [5.662, 4.224, 6.413], [1.388, 1.538, 14.006], [3.788, 7.325, 8.181], [9.865, 7.755, 16.55], [4.448, 4.492, 25.492], [7.948, 9.745, 25.511], [6.198, 1.828, 24.396], [7.948, 0.713, 24.118], [3.065, 7.082, 18.349], [5.558, 4.692, 18.845], [6.2, 8.45, 25.88], [4.449, 3.239, 23.908], [7.952, 8.494, 23.925], [2.924, 4.433, 21.457], [9.67, 2.356, 22.072], [6.196, 5.64, 25.925], [6.195, 0.394, 25.932], [7.468, 2.157, 20.078], [6.158, 1.929, 22.278], [8.272, 7.604, 17.912], [6.323, 6.014, 20.246], [6.265, 2.803, 18.428], [6.002, 4.447, 21.663], [4.448, 0.712, 24.11], [2.56, 5.847, 20.024], [1.106, 3.074, 21.683], [4.448, 9.747, 25.507], [0.948, 0.713, 24.111], [0.948, 4.494, 25.498], [7.76, 3.247, 21.757], [4.451, 8.492, 23.924], [7.92, 8.704, 21.786], [7.947, 4.492, 25.496], [5.846, 0.732, 18.508], [2.698, 0.396, 25.928], [0.613, 4.798, 20.847], [7.646, 9.997, 20.212], [9.651, 9.815, 21.886], [2.7, 7.082, 24.405], [9.695, 3.2, 25.871], [1.053, 2.178, 19.875], [3.121, 7.054, 13.736], [4.416, 3.231, 21.845], [0.865, 8.648, 21.732], [9.701, 8.453, 25.881], [9.742, 6.138, 20.431], [0.919, 3.943, 14.475], [8.021, 7.315, 20.159], [7.949, 5.968, 24.112], [9.698, 1.831, 24.4], [6.325, 7.196, 22.163], [9.7, 7.084, 24.406], [2.7, 5.641, 25.926], [2.676, 7.764, 22.268], [6.147, 9.709, 22.187], [9.732, 7.275, 22.2], [1.072, 7.247, 20.195], [2.7, 3.201, 25.863], [0.944, 3.24, 23.914], [9.699, 0.396, 25.932], [2.698, 1.83, 24.394], [7.948, 3.241, 23.911], [8.225, 4.828, 20.651], [9.698, 5.641, 25.926], [0.95, 5.965, 24.112], [4.594, 2.754, 17.231], [0.949, 8.491, 23.924], [5.97, 0.538, 20.61], [0.948, 9.747, 25.507], [6.199, 7.083, 24.404], [6.197, 3.198, 25.865], [4.588, 8.322, 21.781], [4.606, 2.231, 20.095], [2.729, 1.986, 22.3], [4.45, 5.966, 24.107], [2.698, 8.453, 25.878], [4.145, 5.477, 16.876], [4.529, 9.586, 20.219], [5.055, 9.173, 17.73], [4.184, 0.709, 13.387], [2.877, 1.881, 18.466], [7.809, 7.652, 12.674], [5.482, 1.891, 14.863], [2.827, 10.25, 17.893], [6.134, 4.258, 15.593], [1.298, 8.54, 17.968], [4.61, 7.466, 16.111], [7.385, 1.224, 15.844], [9.686, 0.5, 19.812], [1.336, 8.919, 15.592], [0.947, 2.755, 11.545], [7.85, 3.608, 17.535], [8.947, 8.918, 11.257], [8.95, 4.158, 15.291], [4.395, 6.627, 20.597], [9.322, 0.748, 17.615], [1.596, 2.602, 16.545], [2.449, 4.502, 18.494], [7.109, 0.951, 10.254], [4.506, 8.782, 14.071], [4.851, 10.352, 15.808], [6.682, 8.658, 14.134], [9.719, 2.685, 13.284], [1.816, 5.772, 16.068], [6.212, 7.333, 18.545], [9.732, 8.824, 18.884], [1.315, 6.133, 13.525], [2.475, 0.72, 12.039], [9.869, 5.977, 18.44], [9.334, 9.996, 15.25], [1.241, 9.895, 20.235], [0.262, 4.566, 16.898]]}, "structure_after_r2SCAN": {"cell_angstrom": [10.5, 10.5, 31.0], "elements": "Si O O O O O Si Si Si O O Si O O O O Si O Si O O Si Si O O O Si O O Si O O Si Si O Si O Si O O Si Si Si O O O O O Si O O O O O O O O O Si O O O Si O Si O Si O O O Si O Hf Hf Hf O O O O O O O O O O O O Hf Hf Hf O O Hf Hf Hf O Hf Hf O Hf Hf O O O O O Hf O O O Hf Hf O Hf O O O Hf O Hf O O O O O O O O Hf O O O O O O Hf Hf Hf O Hf O O O O Th O Th O Th Th Th O O Th O O Th O O O O O O O O O O Th O O Th O O O Th Th O O O Th", "tags": "111000101110100101011000000101000111100011001001010100101011011010010101222211222112211111121122212121211122111121112212211112222212212122211122111111111111111111111111111111111111", "positions_angstrom": [[8.744, 4.709, 11.159], [9.115, 5.18, 9.653], [4.604, 0.795, 9.93], [1.648, 9.165, 5.446], [3.771, 7.743, 5.068], [7.476, 1.032, 5.709], [7.958, 4.286, 16.062], [8.667, 5.42, 8.122], [7.192, 2.056, 11.363], [3.72, 3.094, 14.734], [8.471, 3.055, 11.087], [5.131, 8.196, 5.855], [9.588, 0.563, 12.314], [7.151, 5.95, 8.002], [3.136, 3.356, 7.011], [1.053, 9.438, 11.865], [9.757, 3.975, 6.099], [9.934, 4.743, 12.266], [4.71, 3.02, 6.983], [8.008, 5.861, 16.337], [1.769, 4.254, 9.241], [0.182, 9.459, 6.062], [2.316, 7.725, 5.764], [6.136, 0.165, 7.731], [9.752, 8.157, 5.724], [8.655, 4.036, 7.288], [6.038, 0.501, 6.171], [3.742, 9.201, 11.658], [9.465, 2.635, 5.294], [1.959, 3.825, 10.816], [4.958, 1.707, 6.045], [1.26, 6.576, 5.345], [10.224, 6.617, 5.909], [4.688, 8.247, 10.793], [5.857, 2.927, 11.036], [4.724, 2.438, 10.029], [5.457, 7.368, 11.869], [5.891, 5.716, 7.013], [1.317, 1.88, 8.312], [0.708, 3.971, 6.816], [10.268, 8.575, 14.896], [2.212, 2.546, 14.813], [0.189, 0.71, 8.471], [9.818, 6.382, 7.481], [7.739, 9.062, 16.971], [0.458, 9.828, 7.637], [9.933, 0.17, 5.346], [5.859, 9.05, 9.928], [9.016, 1.282, 6.062], [7.236, 1.788, 12.946], [6.062, 6.858, 5.839], [10.598, 0.342, 9.998], [9.345, 1.273, 7.683], [4.539, 5.926, 7.904], [3.679, 7.54, 9.743], [2.402, 7.455, 7.374], [2.116, 5.082, 11.751], [9.585, 5.311, 5.171], [10.118, 9.927, 11.294], [7.545, 5.572, 11.725], [4.741, 8.423, 7.425], [9.797, 7.707, 13.589], [8.538, -0.082, 16.455], [5.104, 2.772, 8.527], [6.001, 0.056, 9.364], [5.697, 9.625, 5.348], [1.774, 3.389, 7.882], [3.335, 2.865, 10.682], [5.662, 4.224, 6.413], [1.596, 1.415, 13.819], [3.788, 7.325, 8.181], [9.943, 7.642, 16.191], [4.753, 3.985, 25.212], [8.253, 9.237, 25.23], [6.502, 1.32, 24.116], [8.253, 0.205, 23.838], [3.459, 6.609, 18.14], [5.993, 4.166, 18.517], [6.504, 7.943, 25.6], [4.754, 2.732, 23.628], [8.256, 7.987, 23.645], [3.167, 3.994, 21.259], [9.977, 1.887, 21.734], [6.5, 5.132, 25.645], [6.499, -0.114, 25.652], [7.672, 1.773, 19.734], [6.464, 1.457, 22.005], [8.536, 7.308, 17.688], [6.662, 5.501, 19.924], [6.747, 2.283, 17.917], [6.302, 3.962, 21.36], [4.753, 0.204, 23.83], [2.868, 5.424, 19.799], [1.425, 2.633, 21.36], [4.752, 9.239, 25.227], [1.252, 0.206, 23.831], [1.252, 3.986, 25.218], [8.039, 2.783, 21.435], [4.755, 7.984, 23.644], [8.185, 8.25, 21.519], [8.251, 3.985, 25.216], [5.985, 0.288, 18.294], [3.002, -0.111, 25.648], [0.907, 4.31, 20.359], [7.969, 9.612, 19.993], [9.929, 9.27, 21.676], [3.004, 6.575, 24.125], [9.999, 2.693, 25.591], [1.39, 1.747, 19.546], [3.21, 6.698, 13.694], [4.688, 2.781, 21.574], [1.203, 8.169, 21.507], [10.006, 7.945, 25.601], [10.056, 5.735, 20.17], [1.148, 3.767, 14.487], [8.348, 6.91, 19.865], [8.253, 5.46, 23.832], [10.002, 1.323, 24.12], [6.649, 6.711, 21.893], [10.004, 6.576, 24.126], [3.004, 5.134, 25.645], [2.993, 7.161, 21.992], [6.413, 9.232, 21.928], [10.041, 6.736, 21.952], [1.384, 6.834, 19.901], [3.004, 2.693, 25.583], [1.248, 2.733, 23.634], [10.004, -0.112, 25.652], [3.003, 1.322, 24.114], [8.252, 2.733, 23.63], [8.559, 4.405, 20.409], [10.002, 5.133, 25.646], [1.254, 5.458, 23.832], [4.863, 2.278, 17.018], [1.253, 7.984, 23.644], [6.244, 0.094, 20.349], [1.252, 9.24, 25.226], [6.503, 6.576, 24.124], [6.501, 2.691, 25.585], [4.899, 7.797, 21.505], [4.742, 1.676, 19.937], [2.999, 1.538, 22.049], [4.754, 5.458, 23.827], [3.003, 7.946, 25.598], [4.444, 5.016, 16.694], [4.841, 9.061, 19.956], [5.256, 8.689, 17.562], [4.179, 0.611, 13.26], [3.248, 1.243, 18.208], [7.726, 7.723, 12.366], [5.574, 1.539, 14.714], [2.952, 9.57, 17.641], [6.456, 3.803, 15.669], [1.521, 7.772, 17.424], [4.805, 7.109, 15.887], [7.451, 1.115, 16.138], [10.112, 0.023, 19.671], [1.4, 8.531, 14.991], [1.019, 2.649, 11.431], [8.447, 3.45, 17.421], [9.033, 8.823, 10.922], [9.189, 3.826, 15.074], [4.747, 6.08, 20.347], [9.533, 0.571, 17.548], [1.848, 2.177, 16.387], [2.824, 4.083, 18.256], [7.161, 0.85, 10.225], [4.433, 8.528, 13.975], [4.888, 10.074, 15.684], [6.61, 8.817, 13.813], [9.891, 2.533, 13.177], [1.716, 5.679, 16.157], [6.504, 6.881, 18.284], [10.165, 8.489, 18.593], [1.279, 6.057, 13.602], [2.516, 0.595, 11.831], [10.165, 5.778, 18.126], [9.442, 9.984, 15.131], [1.633, 9.61, 20.33], [0.456, 4.032, 16.927]]}, "run_times": ["melt and quench of 2 cells with the learned potential PET-MAD, 64 runs (180 atoms): 2,198 to 5,347 s each on 4 vCPUs (AMD EPYC, Intel Xeon).", "r²SCAN relaxation, 127 runs (180 atoms): 214 to 1,680 s each on 16 vCPUs (AMD EPYC, Intel Xeon).", "HSE06 single point, 4 runs (180 atoms): 546 to 1,137 s each on 16 vCPUs (AMD EPYC, Intel Xeon)."]}